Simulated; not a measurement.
{"formula": "ZrPtP", "space_group": "P-6m2", "property": "Bader charges", "method": {"name": "r²SCAN, with Bader's analysis of the density", "program": "our DFT code", "known_error": "In our tests on over 100 crystals, our DFT code's and VASP's mean charges of an element differed by 0.01 e in the median, and by about 0.3 e at most, in perchlorates, where our DFT code's match a calculation with all the electrons."}, "notes": ["A Bader charge is not an oxidation state: in a salt it's usually smaller, and in an alloy it also counts how the atoms share the space.", "Our own script averages the atoms' charges, and gives any maximum of the density on a bond between two like atoms of a non-metal or metalloid to those atoms.", "Electrons between the atoms, as in an electride, count as an atom's unless the density has a maximum there.", "The values leave out spin–orbit coupling."], "values": {"mean_charges_e": {"Zr": 1.82, "Pt": -1.25, "P": -0.57}, "mean_basin_volumes_Å3": {"Zr": 13.5, "Pt": 21.0, "P": 16.5}}, "structure": {"cell": {"a": 4.006, "c": 3.672}, "sites": [["Zr", "1a", 0, 0, 0], ["Pt", "1d", "1/3", "2/3", 0.5], ["P", "1f", "2/3", "1/3", 0.5]], "relaxed_in": "r²SCAN", "starting_structure": "a calculated one from the Alexandria database"}, "ground_state": {"method": "r²SCAN", "program": "our DFT code", "energy_above_hull_meV_per_atom": 61, "magnetic_order": "none"}, "run_times": {"this_property": ["Our DFT code, r²SCAN single point with Bader charges (3 atoms, 5,202 k-points): 27 s on 4 vCPUs (Intel Xeon)."]}}